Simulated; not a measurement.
{"formula": "Y2Co3Ru", "space_group": "P6_3/mmc", "property": "electric field gradients and quadrupole couplings", "method": {"name": "r²SCAN", "program": "dft", "known_error": "In our tests on 74 crystals, none a known magnet or with a U, 83 quadrupole couplings lay typically 10% from the measured ones, but small ones can be far off, and in four salts with nearly degenerate d orbitals Fe's Mössbauer splittings were mostly 1.6 to 3 times too large."}, "notes": ["The gradients are for atoms at rest. Vzz is the tensor's principal value of largest size. A coupling is the size of eQVzz/h, for the isotope's tabulated quadrupole moment Q (Stone, IAEA, INDC(NDS)-0833, 2021).", "The gradients are those of the magnetic state, whose order, uneven filling of the orbitals or slight distortion can give a site a gradient or an asymmetry that the structure's symmetry forbids. Where it makes a site's atoms differ, the largest is given. An NQR line leaves out the hyperfine field of that order, which would split it.", "The remaining notes are on the crystal's structure and ground state.", "r²SCAN puts the magnetic metals Cr, Fe and Co too low in energy beside many of their compounds, so one that has been made can seem unstable, most of all where that element is among its competing phases.", "r²SCAN can give a metal moments that are too large, or that the real one lacks, and can choose the wrong order."], "caution": "Some of these results are doubtful; see the notes after them.", "values": {"sites": {"Y": {"Vzz_1e21_V_per_m2": -1.56, "asymmetry": 0.0}, "Co": {"Vzz_1e21_V_per_m2": 1.67, "asymmetry": 0.99, "isotope": "59Co", "quadrupole_coupling_size_MHz": 17.0, "highest_NQR_line_MHz": 3.25}, "Ru": {"Vzz_1e21_V_per_m2": -6.77, "asymmetry": 0.0, "isotope": "101Ru", "quadrupole_coupling_size_MHz": 75.3, "highest_NQR_line_MHz": 22.6}}}, "structure": {"cell": {"a": 4.969, "c": 9.021}, "sites": [["Y", "4f", "1/3", "2/3", 0.0696], ["Co", "6h", 0.8315, 0.663, 0.25], ["Ru", "2a", 0, 0, 0]], "relaxed_in": "r²SCAN", "starting_structure": "a calculated one from the Alexandria database"}, "ground_state": {"method": "r²SCAN", "program": "dft", "energy_above_hull_meV_per_atom": 47, "magnetic_order": "antiferromagnetic"}, "notes_on_the_results": {"notes": ["By Löwdin's projections, Co's d orbitals hold 7.76 electrons, and dxy + dx²−y² − (dxz + dyz)/2 − dz² is +0.21, with z along the axis of Vzz. These counts move charge from anions to cations, so they compare only between sites with like neighbours, and to about 0.03 electron. A positive imbalance makes Vzz more positive, but uneven p orbitals, which aren't counted, often outweigh it.", "At Y and Ru, a coarser mesh of k-points may change the gradient by up to a quarter, or by 0.04 × 10²¹ V/m² where it is small.", "Where the asymmetry is near 1, Vzz's sign and axis say little.", "The remaining notes are on the crystal's structure and ground state.", "Another structure of this formula, one from Alexandria in space group R-3m, lies 25 meV per atom below the crystal."]}, "run_times": {"this_property": ["r²SCAN single point with electric field gradients, 2 runs (12 atoms, spin-polarised): 36 s (1,183 k-points) and 41 s (600 k-points) on 16 vCPUs (AMD EPYC).", "r²SCAN single point (12 atoms, 600 k-points, spin-polarised): 40 s on 16 vCPUs (AMD EPYC).", "Together these used 31 vCPU-minutes."]}}